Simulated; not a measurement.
{"formula": "TaRh3", "space_group": "Pm-3m", "property": "electron–phonon coupling and superconductivity", "method": {"name": "Harmonic phonons and their coupling to the electrons by linear response in r²SCAN, without spin–orbit coupling, and then the isotropic Eliashberg equations, with an assumed μ* of 0.13, the conventional value (arXiv:cond-mat/9604124), which we take at the phonons' root mean square energy", "program": "dft", "known_error": "In our tests on 39 superconductors it gave 0.3 to 5.5 times the measured transition temperature, and typically 1.3 times, on 20 its λ was typically 1.5 times the value inferred from experiment, and a few metals that hardly superconduct, or don't, got transitions of up to 12 K."}, "notes": ["The mesh of phonons stands for a supercell 12 Å wide. The electrons' smearing of 0.4 eV, with which the phonons were calculated, can hide a weak charge-density wave. For the sums over the Fermi surface, the phonons and their coupling were interpolated onto a much denser mesh.", "Spin–orbit coupling is left out, which may matter with Ta.", "A transition temperature of zero means that none was found down to 0.1 K."], "caution": "Some of these results are doubtful; see the notes after them.", "structure": {"cell": {"a": 3.864}, "sites": [["Ta", "1a", 0, 0, 0], ["Rh", "3c", 0, 0.5, 0.5]], "relaxed_in": "r²SCAN", "starting_structure": "a measured one from the Crystallography Open Database"}, "values": {"electron_phonon_coupling_lambda": 0.24, "lambda_by_the_element_that_moves": {"Ta": 0.04, "Rh": 0.19}, "three_lowest_branches_share_of_lambda_percent": 16, "most_strongly_coupled_share_of_the_zone_that_gives_half_of_lambda_percent": 44, "superconducting_temperature_K": 0.0, "superconducting_temperature_at_other_mu_star_K": {"0.10": 0, "0.16": 0}, "superconducting_temperature_anisotropic_K": 0.0, "sommerfeld_coefficient_with_phonon_enhancement_mJ_per_K2_per_mol_of_formula_units": 5.4, "states_of_both_spins_at_fermi_level_per_eV_per_atom": 0.46, "plasma_energy_eV": 5.6, "root_mean_square_fermi_speed_1e6_m_per_s": 0.62, "coupling_weighted_logarithmic_mean_phonon_energy_meV": 21, "coupling_weighted_root_mean_square_phonon_energy_meV": 22, "lambda_times_mean_square_phonon_energy_meV2": 110, "phonon_energy_below_which_half_of_lambda_lies_meV": 22, "highest_phonon_energy_meV": 33}, "ground_state": {"method": "r²SCAN", "program": "dft", "energy_above_hull_meV_per_atom": 0, "magnetic_order": "none"}, "notes_on_the_results": {"notes": ["With an eighth of the points on the mesh for the Fermi surface, λ comes out 1% lower. The full mesh's density of states is within 3% of the converged one. The phonons' own mesh wasn't refined. The phonons were calculated directly at none of the wavevectors that would double the primitive cell, so an instability there could be missed."]}, "run_times": {"this_property": ["r²SCAN single point (4 atoms, 256 k-points): 4 s on 4 vCPUs (Intel Xeon 6975P-C).", "r²SCAN relaxation, 2 runs (4 atoms, 4 steps): 5 s (686 k-points) and 12 s (3,456 k-points) on 4 vCPUs (Intel Xeon).", "r²SCAN DFPT electron–phonon coupling with its ground state, Boltzmann resistivity and Eliashberg equations (4 atoms, 9×9×9 k-mesh, 3×3×3 q-mesh, 26×26×26 fine k- and q-mesh): 15 min on 16 vCPUs (AMD EPYC).", "Together these used 3.9 vCPU-hours."]}}